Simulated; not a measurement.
{"series": "Exchange of hydroxide, oxide or water for C₂H₅NO₂, to give B(III) with 1 × glycinate, at a net charge of q", "what_changes": "the net charge q, by protons", "about": "These values are gathered from the members' own records, and the series may have further members that aren't given here. A pair of members is compared in the methods that have both. The methods disagree on it if two put it in opposite orders, each by more than any stated margin, and it's otherwise too close to tell if one is within that margin. Signs are counted likewise. A percentage is null where the mean size is within the margin. Agreement between methods doesn't show that they're right.", "quantities": [{"quantity": "log₁₀ K of exchange, with 12 outer waters", "methods_and_checks": ["Single points in def2-TZVPD and SMD water, with any CCSD(T) in a local approximation (DLPNO) and near its basis limit, on B3LYP-D4's structures and vibrations of the lowest forms that a learned potential proposed, at 25 °C. Any CCSD(T) has ωB97M-V's outer waters. All methods share their arrangements, which scatter by about 6 kJ/mol a solute, so small differences between members may be chance. We found too few measured constants of this sort to check it. As a rough guide, this is the check of our binding constants. Against 553 binding constants that were measured, or follow from measured constants, ωB97M-V's values with 12 outer waters were 2.5 powers of ten off on average (50% of their mean size), with a mean error of +1.8."], "members": [{"member": "q = 0", "note": "[B(OH)₃] + C₂H₅NO₂ ⇌ [B(C₂H₄NO₂)(OH)₂] + H₂O.", "ωB97M-V": -2.7, "PBE0-D3(BJ)": -3.4, "r²SCAN-D4": -4.6, "CCSD(T)": -2.4}, {"member": "q = −1", "note": "[B(OH)₄]⁻ + C₂H₅NO₂ ⇌ [B(C₂H₄NO₂)(OH)₃]⁻ + H₂O.", "ωB97M-V": -2.4, "PBE0-D3(BJ)": -2.5, "r²SCAN-D4": -3.7, "CCSD(T)": -2.0}], "agreement": {"margin": 0.5, "all methods": {"on_each_member's_sign": {"agree": 2, "disagree": 0}, "on_each_pair's_order": {"agree": 0, "disagree": 0, "too_close_to_tell": 1}}, "PBE0-D3(BJ) against ωB97M-V": {"on_each_member's_sign": {"agree": 2, "disagree": 0}, "on_each_pair's_order": {"agree": 0, "disagree": 0, "too_close_to_tell": 1}, "mean_difference": -0.4, "mean_absolute_difference_as_percent_of_the_mean_size": 15.7, "mean_absolute_difference_in_changes_between_members_as_percent_of_their_mean_size": null}, "r²SCAN-D4 against ωB97M-V": {"on_each_member's_sign": {"agree": 2, "disagree": 0}, "on_each_pair's_order": {"agree": 0, "disagree": 0, "too_close_to_tell": 1}, "mean_difference": -1.6, "mean_absolute_difference_as_percent_of_the_mean_size": 62.7, "mean_absolute_difference_in_changes_between_members_as_percent_of_their_mean_size": null}, "CCSD(T) against ωB97M-V": {"on_each_member's_sign": {"agree": 2, "disagree": 0}, "on_each_pair's_order": {"agree": 0, "disagree": 0, "too_close_to_tell": 1}, "mean_difference": 0.35, "mean_absolute_difference_as_percent_of_the_mean_size": 13.7, "mean_absolute_difference_in_changes_between_members_as_percent_of_their_mean_size": null}}}, {"quantity": "log₁₀ K of exchange, with no outer waters", "methods_and_checks": ["Single points in def2-TZVPD and SMD water, with any CCSD(T) in a local approximation (DLPNO) and near its basis limit, on B3LYP-D4's structures and vibrations of the lowest forms that a learned potential proposed, at 25 °C. Each species' form was chosen by ωB97M-V, allowing for outer waters, and so needn't be its lowest without them, or in another method. We found too few measured constants of this sort to check it. As a rough guide, this is the check of our binding constants. Against 553 binding constants that were measured, or follow from measured constants, ωB97M-V's values with no outer waters were 9.3 powers of ten off on average (185% of their mean size), with a mean error of +9.3."]}, {"quantity": "the product's shortest bond from the centre to that ligand, in Å", "methods_and_checks": ["B3LYP-D4 in C-PCM water, with no outer waters. Each species' form was chosen by ωB97M-V, allowing for outer waters, and so needn't be its lowest without them, or in another method."], "members": [{"member": "q = 0", "note": "In [B(C₂H₄NO₂)(OH)₂].", "B3LYP-D4": 1.524}, {"member": "q = −1", "note": "In [B(C₂H₄NO₂)(OH)₃]⁻.", "B3LYP-D4": 1.688}]}]}